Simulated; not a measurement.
{"formula": "C4H4Br2N2", "space_group": "P-1", "property": "orbital make-up of the electronic states", "method": {"name": "r²SCAN+rVV10, with Löwdin's projections of the states", "program": "our DFT code", "known_error": "In our tests on 61 crystals, our DFT code and VASP agreed within 0.05 eV on a centre and 1 point on a share nine times in ten, but another choice of orbitals often changes a share by 10 to 60% of itself, and typically moves a centre by 0.1 eV, or by 0.3 for an early metal's d and 0.7 for a metal's p."}, "notes": ["Our DFT code projects the states on free atoms' orbitals, made orthogonal by Löwdin's method, and our own script averages over energy, so counts and shares are approximate.", "A shell's centre is the mean energy of the middle 80% of its filled states, over all its element's atoms, and its marks are the means around their 10% and 90% points. Its count includes its share of the bonds, so a formally empty shell has one too.", "What a shell has below the lowest energy that is counted, as in the 2s bands of N, O and F, is left out, so its count can be short.", "Energies are from the valence-band top, and states are counted down to −12 eV. A shell may have gaps between its marks, so its centre is a mean and needn't be a level. Weight in a distant band can pull a mark far out, and the centre too.", "The shares of the highest filled and the lowest empty state are means over any states that are degenerate with them. Those within 0.3 eV can differ, since a flatter band nearby can outweigh that state.", "The rest of the states lies in shells that aren't named, such as most elements' outer s, or in no orbital, as between the atoms.", "These states are calculated without spin–orbit coupling, which would split Br 4p.", "The remaining notes are on the crystal's structure and ground state.", "In a crystal of molecules, the gap in r²SCAN+rVV10 was typically 35 to 45% narrower than by G₀W₀ in our tests."], "structure": {"cell": {"a": 7.321, "b": 7.433, "c": 12.202, "alpha": 73.69, "beta": 80.63, "gamma": 85.58}, "sites": [["C", "2i", 0.0219, 0.254, 0.4563], ["C", "2i", 0.0424, 0.295, 0.6241], ["C", "2i", 0.2026, 0.2742, 0.4662], ["C", "2i", 0.2616, 0.8026, 0.9641], ["C", "2i", 0.2593, 0.977, 0.9822], ["C", "2i", 0.2799, 0.7429, 0.4106], ["C", "2i", 0.3238, -0.0052, 0.7986], ["C", "2i", 0.3159, 0.3019, 0.8466], ["H", "2i", -0.0016, 0.3104, 0.71], ["H", "2i", 0.1907, 0.3656, 0.8836], ["H", "2i", 0.3169, 0.7208, 0.3251], ["H", "2i", 0.3233, 0.8807, 0.4092], ["H", "2i", 0.3477, 0.6347, 0.4728], ["H", "2i", 0.3355, 0.3565, 0.7529], ["H", "2i", 0.3541, 0.0581, 0.7068], ["H", "2i", 0.4341, 0.3354, 0.8806], ["N", "2i", 0.0802, 0.7317, 0.4413], ["N", "2i", 0.2152, 0.2998, 0.5706], ["N", "2i", 0.3018, 0.8141, 0.85], ["N", "2i", 0.2989, 0.1, 0.8744], ["Br", "2i", 0.0842, 0.7721, 0.6662], ["Br", "2i", 0.2145, 0.576, 0.0776], ["Br", "2i", 0.2099, 0.0541, 0.1163], ["Br", "2i", 0.406, 0.2747, 0.3516]], "relaxed_in": "r²SCAN+rVV10", "starting_structure": "a measured one from the Crystallography Open Database"}, "values": {"filled_shells": {"C 2p": {"electrons_per_atom": 2.6, "centre_eV": -5.59, "lower_mark_eV": -9.6, "upper_mark_eV": -1.0}, "H 1s": {"electrons_per_atom": 0.6, "centre_eV": -6.02, "lower_mark_eV": -9.1, "upper_mark_eV": -3.7}, "N 2p": {"electrons_per_atom": 3.3, "centre_eV": -4.75, "lower_mark_eV": -9.7, "upper_mark_eV": -1.6}, "Br 4p": {"electrons_per_atom": 5.0, "centre_eV": -3.09, "lower_mark_eV": -6.2, "upper_mark_eV": -1.3}}, "shares_within_0.3_eV_of_the_valence_band_top_percent": {"C 2p": 65, "Br 4p": 29, "N 2p": 4, "the rest": 1}, "shares_within_0.3_eV_of_the_conduction_band_bottom_percent": {"C 2p": 34, "Br 4p": 28, "N 2p": 8, "H 1s": 2, "the rest": 28}, "shares_of_the_highest_filled_state_percent": {"C 2p": 65, "Br 4p": 30, "N 2p": 4, "the rest": 1}, "shares_of_the_lowest_empty_state_percent": {"Br 4p": 34, "C 2p": 29, "H 1s": 2, "N 2p": 2, "the rest": 33}}, "ground_state": {"method": "r²SCAN+rVV10", "program": "our DFT code", "energy_above_hull_meV_per_atom": 331, "magnetic_order": "none"}, "run_times": {"this_property": ["Our DFT code, r²SCAN+rVV10 single point with density of states (48 atoms, 48 k-points, 320-point k-mesh for the density of states): 4.2 min on 16 vCPUs (Intel Xeon)."]}}